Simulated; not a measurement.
{"film": "amorphous InGaZnO₄", "defect": "an oxygen vacancy", "method": "Plane-wave PAW DFT in VASP 6.6.1, with the potentials In_d, Ga_d_GW, Zn, O and H, at 450 eV, in a periodic amorphous cell of about 72 metal atoms, made self-consistent at the one k-point (¼, ¼, ¼). Each run begins with a rough one in PBEsol, which in a charged cell gives a BRMIX warning, as it starts from neutral atoms. Every run is a single point at a structure that r²SCAN relaxed in our DFT code, in a cell that a learned potential had quenched. A defect's structure is a minimum from a search about one site. It needn't be the lowest there, nor its charge the stable one. The cell has one defect for about 100 O, and a uniform background cancels any charge. Its O are matched to the perfect film's by the least movement, which also names any vacant site, and a distance from the defect is from the nearest of that site and its H. r²SCAN and LAK are meta-GGAs, and HSE06 is a screened hybrid. A shift is a core electron's binding energy, as XPS sees it, less its element's mean in the perfect cell. An initial-state shift has no hole, and is that of the depth of r²SCAN's 1s level, for the metals too. A shift with the hole comes from the cost in total energy of taking an electron from one atom's O 1s, In 3d, Ga 2p or Zn 2p shell and out of the cell, while the valence electrons relax, without spin, and the atoms and the other core electrons are held. That cost less the 1s level's depth is set against its mean over eight O, or two atoms of that metal, drawn at random from the perfect cell, and the difference is added to the initial-state shift. A defect's cell is aligned with the perfect one on the levels of the half of the atoms that lie furthest from the defect. The atoms described are any hydroxyl's O, the nearest metal to any H on metal and, where electrons are trapped, the nearby metal or pair of metals whose spheres gain most s electrons in r²SCAN. Beside an H, those must also match the metals that hold the electrons in our DFT code. If that leaves no O or no metal, the most changed one is added, which is that within 4 Å whose 1s level the defect moves most, up or down. In, Ga and Zn count as bonded to O within 2.65, 2.35 and 2.5 Å, and to H within 2.45, 2.2 and 2.25, and H to O within 1.3.", "film's_making": "The film is modelled by 8 cubic, periodic and stoichiometric cells of 168 atoms, with no surface and no hydrogen of their own. A learned potential cooled each from a melt, at 10 K/ps from 1,900 to 700 K, at no pressure. r²SCAN relaxed the cells to zero pressure, though a cube keeps a shear stress of about 1 GPa, and aged them: it put a vacancy (neutral, and +2) or a proton at each O, or a hydride beside each metal atom, relaxed, undid that and relaxed again, and kept any form that was over 0.04 eV lower with no O–O or metal–metal bond. A wider search can still find lower ones. A sputtered or ALD film isn't made so, and its structure may differ.", "known_errors": "An initial-state shift can have the wrong sign beside a defect: in our first 450 or so defects, r²SCAN's hole added 0.4 to 1.0 eV at a hydroxyl, and took 0.3 to 1.0 eV from a metal with trapped electrons, 0.2 ± 0.1 from a hydride's metal and 0.1 ± 0.2 from an O beside a vacancy. Beside a charged defect that was alone, with no free carriers, the shifts would be roughly 0.2 eV higher for each positive charge and lower for each negative one, which can be 100% of them, and that isn't added. The few drawn atoms leave the zero of the shifts with a hole unsure by about 0.04 eV, or 8% of a shift of 0.5 eV. In five defects' cells, a cutoff of 600 eV or four k-points moved r²SCAN's shifts by at most 0.01 eV, or 2% of their mean size. Between gases, such shifts were within about 5% of those of PySCF with all electrons, though each metal had only two or three gases. No larger cell was tried, and no second code has repeated a film.", "lab_check": "Against hydroxyls' measured O 1s shifts in eight crystalline hydroxides and oxyhydroxides, r²SCAN's were 14% (0.16 eV) off on average, mostly too small, which passes our bar of 25%. LAK's and HSE06's were 12% off. In amorphous InGaZnO₄, ZnGa₂O₄ and ZnAl₂O₄, seven separations of O 1s from a metal's line, less the same in that metal's own oxide, were 92% (0.23 eV) off in r²SCAN, which misses that bar, though the sources themselves scatter by 0.1 to 0.3 eV. The shifts of metal–metal bonds in GaSe and InSe had the right sign and were 33% too small, but are too few for a test. No shift at a vacancy or a hydride was checked.", "series": "XPS shifts: oxygen vacancies in amorphous InGaZnO₄", "cell": {"name": "cell 7, site 126", "atoms_with_no_defect": "In24 Ga24 Zn24 O96", "side_Å": 12.85, "film's_density_g/cm³": 5.84}, "charge": "0", "metals_about_the_vacant_site_in_the_perfect_film": "In3Ga", "atoms_within_4_Å_of_the_defect_or_described_below,_by_their_numbers_in_this_cell,_xyz_in_Å": "the vacant site: 0.00 0.00 0.00; In 17: 1.02 0.84 -0.74; In 14: -1.24 -0.99 -1.36; O 94: 2.22 0.16 0.96; O 127: -0.22 -0.44 2.46; Ga 40: 1.30 -1.25 1.75; In 15: -2.16 -0.24 1.70; O 90: 0.60 2.74 0.38; O 107: -2.89 0.08 -0.25; O 130: -1.59 -2.43 0.41; O 122: 1.29 -2.60 0.48; O 118: -1.56 1.00 -2.37; O 115: 0.35 -2.04 -2.25; O 151: -1.62 1.92 2.21; O 106: 3.03 0.71 -1.48; Ga 43: -1.09 3.19 0.93; Zn 65: -0.09 1.29 3.42; Ga 44: -3.02 1.60 -1.38; Ga 33: -0.22 -3.66 0.39; Ga 28: 2.86 1.51 2.00; O 79: -2.21 3.18 -0.57", "about_this_form": ["In r²SCAN this form's highest filled level lies 0.3 to 0.7 eV under the conduction edge. "], "atoms": [{"line": "O 1s of atom 122", "is": "the most changed O within 4 Å", "neighbours_(and_how_many_O_each_metal_has)": "Ga at 1.85 Å (4 O), Ga at 1.86 Å (4 O), In at 2.13 Å (4 O)", "from_the_defect_Å": 2.95, "in_the_perfect_film": "Ga at 1.85 Å (4 O), Ga at 1.93 Å (5 O), In at 2.09 Å (4 O)", "moved_from_there_Å": 0.12, "initial-state_shift_in_r²SCAN_eV": 0.28, "of_which_the_change_from_the_perfect_film_eV": 0.28, "shift_with_the_hole_eV": {"r²SCAN": 0.36, "LAK": 0.37, "HSE06": 0.37}}, {"line": "In 3d of atom 17", "is": "a metal with a share of the trapped electrons", "neighbours": "O at 2.14, 2.19 and 2.25 Å; nearest metal In at 2.97 Å", "from_the_defect_Å": 1.51, "in_the_perfect_film": "O at 2.12, 2.16, 2.22, 2.23, 2.23 and 2.35 Å; nearest metal Ga at 3.14 Å", "moved_from_there_Å": 0.73, "s_electrons_gained_in_r²SCAN": 0.26, "initial-state_shift_in_r²SCAN_eV": 0.18, "of_which_the_change_from_the_perfect_film_eV": 0.09, "shift_with_the_hole_eV": {"r²SCAN": -0.52, "LAK": -0.5, "HSE06": -0.63}}], "other_atoms_within_4_Å": {"columns": "the atom (and its neighbours), its distance from the defect in Å, its initial-state shift in r²SCAN, and the change in that from the perfect film, in eV", "rows": ["In 14 (5 O, was 6 O) 2.09 0.04 0.35", "O 94 (InGa2) 2.42 -0.09 0.14", "O 127 (InGaZn, was InGaZn2) 2.51 0.02 0.23", "Ga 40 (4 O, was 5 O) 2.51 -0.18 0.13", "In 15 (6 O) 2.76 0.46 0.12", "O 90 (InGa2) 2.83 0.27 0.12", "O 107 (In2GaZn) 2.90 0.17 -0.04", "O 130 (In2GaZn) 2.93 0.20 -0.10", "O 118 (InGa2) 3.01 -0.17 -0.20", "O 115 (InZn2) 3.06 -0.50 0.22", "O 151 (In2GaZn) 3.35 0.65 -0.10", "O 106 (In2GaZn, was In2Ga) 3.44 -0.12 0.23", "Ga 43 (4 O) 3.50 0.42 0.09", "Zn 65 (4 O) 3.66 0.31 0.10", "Ga 44 (5 O) 3.69 0.38 -0.10", "Ga 33 (4 O) 3.69 0.04 -0.04", "Ga 28 (4 O) 3.80 -0.10 -0.03", "O 79 (Ga3) 3.92 0.70 -0.04"]}, "initial-state_shifts_in_r²SCAN_of_the_cell's_95_O": {"mean_change_from_the_perfect_film_of_the_11_within_4_Å_eV": 0.07, "greatest_eV": {"here": 0.98, "at_the_same_sites_in_the_perfect_film": 0.81}, "number_over_+0.8_eV": {"here": 1, "at_the_same_sites_in_the_perfect_film": 1}}, "mean_seconds_for_one_hole_on_16_vCPUs,_with_the_last_two_starting_from_r²SCAN's_orbitals": {"the start in PBEsol": 268, "r²SCAN": 420, "LAK": 435, "HSE06": 2702}, "run_times": ["r²SCAN ground state, with core levels and field gradients, in VASP, 2 runs (167 to 168 atoms): 541 to 688 s each on 16 vCPUs (AMD EPYC, Intel Xeon).", "single points with a core hole in r²SCAN, then LAK, then HSE06, in VASP, 2 runs (167 atoms): 3,539 to 4,113 s each on 16 vCPUs (AMD EPYC, Intel Xeon).", "LAK ground state, with core levels and field gradients, in VASP (167 atoms): 654 s on 16 vCPUs (Intel Xeon).", "HSE06 ground state, with core levels and field gradients, in VASP (167 atoms): 3,317 s on 16 vCPUs (Intel Xeon)."]}